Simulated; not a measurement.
{"formula": "La6Sn2SbSe3", "space_group": "C2/m", "property": "electric field gradients and quadrupole couplings", "method": {"name": "r²SCAN+rVV10", "program": "dft", "known_error": "In our tests on 74 crystals, 83 quadrupole couplings of various elements lay typically 10% from the measured ones, and within 25% four times in five, though small ones can be far off."}, "notes": ["The gradients are for atoms at rest. Vzz is the tensor's principal value of largest size. A coupling is the size of eQVzz/h, for the isotope's tabulated quadrupole moment Q (Stone, IAEA, INDC(NDS)-0833, 2021). A site's number counts its element's sites in the structure's order.", "Spin–orbit coupling is left out, which can move the gradients at and beside Sn and Sb. In our tests it moved some heavy elements' by next to nothing, and Bi's in Bi₂Se₃ by over half."], "caution": "Some of these results are doubtful; see the notes after them.", "values": {"sites": {"La1": {"Vzz_1e21_V_per_m2": 1.7, "asymmetry": 0.04, "isotope": "139La", "quadrupole_coupling_size_MHz": 8.47, "highest_NQR_line_MHz": 1.81}, "La2": {"Vzz_1e21_V_per_m2": 2.36, "asymmetry": 0.56, "isotope": "139La", "quadrupole_coupling_size_MHz": 11.8, "highest_NQR_line_MHz": 2.44}, "La3": {"Vzz_1e21_V_per_m2": -2.34, "asymmetry": 0.59, "isotope": "139La", "quadrupole_coupling_size_MHz": 11.7, "highest_NQR_line_MHz": 2.41}, "Sn": {"Vzz_1e21_V_per_m2": 0.52, "asymmetry": 0.15}, "Sb": {"Vzz_1e21_V_per_m2": 2.66, "asymmetry": 0.49, "Vzz_axis": "at 54° to its shortest bond (to La)", "isotope": "121Sb", "quadrupole_coupling_size_MHz": 34.9, "highest_NQR_line_MHz": 10.0}, "Se1": {"Vzz_1e21_V_per_m2": -3.17, "asymmetry": 0.18}, "Se2": {"Vzz_1e21_V_per_m2": -3.17, "asymmetry": 0.05}}}, "structure": {"cell": {"a": 19.483, "b": 4.5, "c": 8.933, "beta": 102.53}, "sites": [["La", "4i", 0.1656, 0, 0.5863], ["La", "4i", 0.1687, 0, 0.0814], ["La", "4i", 0.4997, 0, 0.255], ["Sn", "4i", 0.3338, 0, 0.668], ["Sb", "2a", 0, 0, 0], ["Se", "2c", 0, 0, 0.5], ["Se", "4i", 0.3343, 0, 0.1664]], "relaxed_in": "r²SCAN+rVV10", "starting_structure": "a calculated one from the Alexandria database"}, "ground_state": {"method": "r²SCAN+rVV10", "program": "dft", "energy_above_hull_meV_per_atom": 22, "magnetic_order": "none"}, "notes_on_the_results": {"notes": ["By Löwdin's projections, Sb's p orbital along the axis of Vzz holds 1.30 electrons, and the two across it 1.29 each on average. These counts move charge from anions to cations, so they compare only between sites with like neighbours, and to about 0.03 electron. In our tests an imbalance of under 0.2 electron followed the gradient poorly.", "At La1, La2, La3, Sn, Se1 and Se2, a coarser mesh of k-points may change the gradient by up to a quarter, or by 0.04 × 10²¹ V/m² where it is small."]}, "run_times": {"this_property": ["r²SCAN+rVV10 single point with electric field gradients, 2 runs (12 atoms): 23 s (270 k-points) and 43 s (588 k-points) on 16 vCPUs (AMD EPYC).", "r²SCAN+rVV10 single point (12 atoms, 270 k-points): 28 s on 16 vCPUs (AMD EPYC).", "Together these used 25 vCPU-minutes."]}}